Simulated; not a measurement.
{"conductor": "Rh (fcc)", "boundary": "Σ9 (111)/(-1-15)[1-10] asymmetric tilt boundary", "disorientation_deg": 38.9, "series": ["The resistance of grain boundaries in Rh (fcc): the misorientation of the (114) twin, on other planes through [1-10]", "The resistance of the Σ9 (111)/(-1-15)[1-10] asymmetric tilt boundary in cubic conductors"], "method": "Landauer transmission at zero bias between two semi-infinite perfect crystals, from plane-wave PAW DFT in our DFT code, in r²SCAN, PBEsol and LAK (the meta-GGA of Lebeda, Aschebrock and Kümmel), all on one structure. The junction's potential comes from a slab of 67 atoms, with about 15 Å or more of each crystal, k-points that span 38 Å or more, a Gaussian smearing of 0.1 eV and no search for lower electronic states. The program then solved that slab again with Fermi–Dirac occupations at 300 K, on k-points that it chose for an error of 1% in the resistance (345 inequivalent ones in r²SCAN, where the table of runs counts the first run's). Each crystal's potential comes from a bulk run of its own. The plane waves fade out smoothly around 450 eV in r²SCAN, 360 eV in PBEsol and 570 eV in LAK. The conductance per area, G, is averaged over the electrons' energies at 300 K, with the atoms at rest, and is summed over 481 inequivalent k-points in r²SCAN, which the program refined. With G₁ and G₂ the perfect crystals' ballistic conductances, the specific resistance is 1/G − (1/G₁ + 1/G₂)/2, a formula that takes the arriving electrons' directions to be randomised. 1 fΩ m² is 10⁻¹⁵ Ω m².", "structure_found_by": "The clean boundary is flat, ordered and at 0 K. 1,412 trials on interatomic potentials, ranked by the learned potential PET-MAD, proposed its forms. r²SCAN relaxed the best in a periodic bicrystal, whose boundaries are about 13 Å apart, and this is the lowest that ended soundly, or the simplest that ties with it. It was then set between two perfect crystals at r²SCAN's lattice, which were held at the offset of that bicrystal's grains, and r²SCAN relaxed the 19 Å between them again, in a slab with about 7 Å or more of each.", "tests": "On 15 ordered grain boundaries in 11 conductors, 25 Å of each crystal in the slab changed the resistance by at most 0.5%. Relaxing a region about 10 Å thicker around each of those boundaries changed its resistance by at most 2%. As a second code, SIESTA with TBtrans repeated 200 of our smaller ordered boundaries in PBEsol, on the same structures and by the same formula. Of those, 95 had a guest, and 183 were drawn at random. It gave no result on 2 more. Our DFT code's whole resistance differed from SIESTA's by a median 1.3%, and by at most 20%.", "lab_check": "This method missed its lab check. As a share of what measured polycrystals show for each boundary crossed, which is itself uncertain by up to twofold, the median resistance of clean coincidence boundaries was about 90% in Al, 20% in Cu and 20% in Ni. Against less certain measurements it was about 50% in Au and 80% in Mo. Aluminium's coherent twin resisted 9 times as much as in its one measurement, in each of two programs. Earlier studies by this method missed too, as real boundaries in bulk metals resisted more than the calculated ones.", "results": {"r²SCAN": {"specific_resistance_fOhm_m2": 0.349, "conductance_per_fOhm_m2": 1.272, "perfect_crystal's_ballistic_conductance_per_fOhm_m2": {"lower grain": 2.21, "upper grain": 2.37}, "percent_of_channels_reflected": {"lower grain": 42.5, "upper grain": 46.4}, "percent_that_must_reflect_for_want_of_a_channel_at_the_same_wavevector_of_this_cell": {"lower grain": 7.0, "upper grain": 13.0}, "program's_estimate_of_the_k_sum's_error_in_the_conductance_percent": 0.6}, "PBEsol": {"specific_resistance_fOhm_m2": 0.361, "conductance_per_fOhm_m2": 1.249, "perfect_crystal's_ballistic_conductance_per_fOhm_m2": {"lower grain": 2.2, "upper grain": 2.35}, "percent_of_channels_reflected": {"lower grain": 43.2, "upper grain": 47.0}, "percent_that_must_reflect_for_want_of_a_channel_at_the_same_wavevector_of_this_cell": {"lower grain": 6.0, "upper grain": 13.0}, "program's_estimate_of_the_k_sum's_error_in_the_conductance_percent": 0.7}, "LAK": {"specific_resistance_fOhm_m2": 0.334, "conductance_per_fOhm_m2": 1.305, "perfect_crystal's_ballistic_conductance_per_fOhm_m2": {"lower grain": 2.24, "upper grain": 2.39}, "percent_of_channels_reflected": {"lower grain": 41.7, "upper grain": 45.4}, "percent_that_must_reflect_for_want_of_a_channel_at_the_same_wavevector_of_this_cell": {"lower grain": 7.0, "upper grain": 13.0}, "program's_estimate_of_the_k_sum's_error_in_the_conductance_percent": 0.6}}, "range_across_methods_as_percent_of_their_mean": 7.8, "resistivity_that_one_such_boundary_across_a_line_every_10_nm_would_add_uOhm_cm": {"r²SCAN": 3.49, "PBEsol": 3.61, "LAK": 3.34}, "copper_calculated_likewise": {"boundary": "Σ9 (111)/(-1-15)[1-10] asymmetric tilt boundary", "specific_resistance_fOhm_m2": {"r²SCAN": 0.143, "PBEsol": 0.144, "LAK": 0.146}, "this_boundary's_over_that": {"r²SCAN": 2.4, "PBEsol": 2.5, "LAK": 2.3}}, "the_boundary": {"about": "In r²SCAN, for the clean boundary in the periodic bicrystal. A bond joins atoms within 3.24 Å. An atom is disturbed if its neighbours lie, as a root mean square, over a tenth of the shortest bond from their places in either grain.", "lattice_constants_A": [3.801, 3.801, 3.801], "energy_J_m2": 1.243, "excess_volume_A3_per_A2": 0.23, "repeat's_area_A2": 18.8, "the_boundary's_plane_is": "no mirror or glide plane", "disturbed_atoms_per_nm2": 32.0, "net_bonds_missing_per_nm2": 21.3, "shortest_distances_A": {"bicrystal": {"Rh–Rh": 2.49}, "bulk": {"Rh–Rh": 2.69}}}, "its_electrons": {"method": "r²SCAN", "percent_reflected_at_0.15_eV_below_the_Fermi_level_at_it_and_0.15_eV_above": [45, 45, 44], "least_and_most_Bader_charge_e": {"between_the_crystals": {"Rh": [-0.04, 0.03]}, "in_the_lower_crystal": {"Rh": 0.0}}}, "structure": {"repeat_in_the_plane_A": [[2.6874, 0.0, 0.0], [1.3437, 6.9822, 0.0]], "lower_crystal": {"fills_the_heights_below_A": 4.506, "vectors_A": [[1.3437, -2.3274, 0.0], [2.6874, 0.0, 0.0], [1.3437, -0.7758, 2.1943]], "atoms_A": [["Rh", 2.687, 5.431, 7.798]]}, "atoms_between_A": [["Rh", 1.344, 6.21, 5.604], ["Rh", 2.687, 3.88, 5.604], ["Rh", 1.344, 1.555, 5.619], ["Rh", 2.687, 5.441, 7.793], ["Rh", 1.344, 3.109, 7.807], ["Rh", 2.687, 0.77, 7.811], ["Rh", 1.344, 4.672, 9.976], ["Rh", 2.687, 2.332, 9.979], ["Rh", 2.687, 6.967, 10.031], ["Rh", 2.687, 3.942, 12.112], ["Rh", 1.344, 1.521, 12.132], ["Rh", 1.344, 6.203, 12.337], ["Rh", 2.687, 2.475, 14.126], ["Rh", 2.687, 5.14, 14.51], ["Rh", 1.344, 0.642, 15.294], ["Rh", 1.344, 3.365, 16.149], ["Rh", 1.344, 5.889, 16.786], ["Rh", 2.687, 1.487, 17.509], ["Rh", 2.687, 4.098, 18.313], ["Rh", 2.687, 6.667, 18.989], ["Rh", 1.344, 2.259, 19.704], ["Rh", 1.344, 4.862, 20.48], ["Rh", 2.687, 0.465, 21.186], ["Rh", 2.687, 3.045, 21.916], ["Rh", 2.687, 5.638, 22.656]], "upper_crystal": {"fills_the_heights_above_A": 23.017, "vectors_A": [[2.6874, 0.0, 0.0], [1.3437, 6.9822, 0.0], [0.0, 2.586, 0.7314]], "atoms_A": [["Rh", 4.031, 4.865, 20.457]]}}, "run_times": ["r²SCAN relaxation between two leads, in our DFT code (44 atoms): 42 s on 16 vCPUs (AMD EPYC).", "r²SCAN transmission in our DFT code (67 atoms): 8,049 s on 32 vCPUs (AMD EPYC).", "PBEsol transmission in our DFT code (67 atoms): 3,573 s on 32 vCPUs (AMD EPYC).", "LAK transmission in our DFT code (67 atoms): 16,384 s on 32 vCPUs (AMD EPYC)."]}